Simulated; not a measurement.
{"material": "P-3m1 Ti₂O(0001) on P-6m2 TaN(11-20)", "family": "joints between two conductors", "design": {"substrate": "TaN P-6m2", "film": "Ti2O", "fit": 1}, "method": "One abrupt interface between two stoichiometric slabs in vacuum, at 0 K, with the film strained to the substrate. Indices are on the axes of each space group's standard setting. Each crystal was relaxed beforehand in r²SCAN+rVV10 in VASP. The learned potential PET-MAD ranked its faces and endings, and with D3 chose the arrangement, and but for magnetic metals and some other magnets set the film's thinning and inner displacements and each slab's far face, which DFT holds as they are. r²SCAN+rVV10 in our DFT code (PAW, 480 eV, dipole correction) relaxed up to 6 Å on each side of the interface, and the same atoms of each slab alone, for up to three pairs of endings. The values are those of the pair with the highest work of separation less the cost of its two cuts, which is the potential's less what the bare slabs gain in DFT.", "check_against_measurements": {"summary": "The works were compared with published values for 30 pairs. The 6 pairs of solid elements, whose values rest on estimated surface energies, were 0.27 J/m² off (root mean square), but the 24 of a metal on a carbide, nitride or boride, mostly measured as liquid drops and then raised by 28% (the median by which the solid metals' calculated surface energies exceed their liquids' measured surface tensions), were 1.3 J/m² too high on average, and their differences hardly beat predicting none (1.15 against 1.26 J/m²). The work functions of 41 faces, nearly all of elements, were 0.31 eV off, and 0.11 eV too low on average. Works between other compounds, and the distance, are unchecked. About a fifth of the library was added after this comparison: most of its magnets, ordered alloys and semimetals, every crystal of over 24 atoms, and those with Pr, Nd or a noble gas.", "properties": {"work of separation": {"bar": "missed, with an error in a change of 1.18 J/m², against a bar of 0.45 and 1.44 for predicting no change", "least_change_taken_as_resolved": "1.45 J/m²"}, "contact potential": {"bar": "missed, with an error in a change of 0.41 eV, against a bar of 0.30 and 0.82 for predicting no change", "least_change_taken_as_resolved": "0.45 eV"}}}, "warnings": ["Nothing tests how far the two crystals would react in time, or whether this interface could be grown. Other faces, endings or oxygen contents can give very different values."], "substrate": {"formula": "TaN", "space_group": "P-6m2", "lattice_lengths_A": [2.931, 2.931, 2.881], "face": "(11-20)", "cells_in_the_ending": 1, "outer_planes_before_relaxing": "TaN, TaN at 1.5 Å, TaN at 2.9 Å", "on_the_relaxed_bare_face": "each element's outermost atom lies at a depth of 0.0 Å for Ta and 0.1 Å for N", "bare_work_function_eV": 4.7}, "film": {"formula": "Ti2O", "space_group": "P-3m1", "lattice_lengths_A": [2.948, 2.948, 4.814], "face": "(0001)", "cells_in_the_ending": 1, "outer_planes_before_relaxing": "Ti, Ti at 2.2 Å", "on_the_relaxed_bare_face": "each element's outermost atom lies at a depth of 0.0 Å for Ti and 3.5 Å for O", "note": "The lattice lengths are the unstrained crystal's, and the bare levels the strained film's.", "bare_work_function_eV": 4.77}, "fit": "2 cells of Ti₂O(0001) on 1 of TaN(11-20), with [11-20] along [0001], in 14.6 Å² and 34 atoms; the film is strained by −0.6% and −2.3% in the plane and +1.1% along its normal", "values": {"work_of_separation_J_per_m2": 4.96, "shortest_distance_across_A": 2.25, "contact_potential_eV": 0.07}, "standard_errors": {}, "definitions": {"work_of_separation_J_per_m2": "The energy to part the interface into two relaxed slabs, with the film still strained.", "shortest_distance_across_A": "The shortest distance between an atom of the substrate and one of the film.", "contact_potential_eV": "The film's work function less the substrate's, on the bare faces that join."}, "search": ["the learned potential PET-MAD, with D3's dispersion, relaxed 32 placings of 2 pairs of endings, and has a work of separation of 5.54 J/m² for this one", "TaN ends, before relaxing and in one cell of its face, in TaN, TaN at 1.5 Å, TaN at 2.9 Å", "Ti₂O ends, before relaxing and in one cell of its face, in Ti, Ti at 2.2 Å"], "other_endings": [], "bonding": "shortest distance across 2.25 Å (Ti–N, the film's atom first); contacts within 1.17 times their covalent radii and 0.7 Å of both atoms' shortest: Ti–N 20.5 per nm² at 2.25–2.43 Å, Ti–Ta 20.5 per nm² at 2.73–2.89 Å", "structure": {"cell_A": [[2.881, 0.0, 0.0], [0.0, 5.076, 0.0], [0.0, 0.0, 38.4]], "symbols": "Ta N Ta N Ta N Ta N Ta N Ta N Ta N Ta N O Ti Ti O Ti Ti O Ti Ti O Ti Ti O Ti Ti O Ti Ti", "substrate_atoms": 16, "positions_from_the_learned_potential_A": [[0.0, 2.41, 6.65], [1.45, 0.94, 6.7], [0.01, 0.01, 7.98], [1.44, 3.38, 8.0], [0.0, 2.54, 9.49], [1.44, 0.84, 9.51], [0.0, 0.0, 10.95], [1.44, 3.39, 10.95], [0.0, 2.54, 12.42], [1.44, 0.86, 12.41], [0.0, 5.07, 13.85], [1.44, 3.38, 13.88], [0.0, 2.53, 15.39], [1.44, 0.85, 15.32], [2.88, 5.02, 16.7], [1.44, 3.37, 16.96], [2.87, 0.69, 31.75], [2.87, 4.08, 30.84], [1.44, 4.95, 28.49], [2.88, 0.72, 27.2], [2.88, 4.1, 25.89], [1.44, 4.99, 23.64], [0.0, 0.8, 22.31], [2.88, 4.15, 21.16], [1.44, 4.72, 19.0], [1.43, 3.22, 31.75], [1.43, 1.55, 30.84], [2.88, 2.41, 28.49], [1.44, 3.26, 27.2], [1.44, 1.57, 25.89], [0.0, 2.44, 23.66], [1.44, 3.25, 22.37], [1.44, 1.65, 20.92], [0.0, 2.34, 18.36]], "relaxed_positions_A": [[0.0, 2.41, 6.65], [1.45, 0.94, 6.7], [0.01, 0.01, 7.98], [1.44, 3.38, 8.0], [0.0, 2.54, 9.49], [1.44, 0.84, 9.51], [0.0, 0.0, 10.95], [1.44, 3.39, 10.95], [0.0, 2.55, 12.43], [1.44, 0.86, 12.41], [0.0, 5.08, 13.86], [1.44, 3.38, 13.9], [0.0, 2.55, 15.41], [1.44, 0.87, 15.31], [2.88, 5.05, 16.71], [1.44, 3.38, 16.98], [2.88, 0.62, 31.76], [2.88, 4.02, 30.86], [1.44, 4.88, 28.51], [2.88, 0.66, 27.22], [2.88, 4.04, 25.9], [1.44, 4.91, 23.67], [0.0, 0.7, 22.36], [2.88, 4.06, 21.14], [1.44, 4.72, 19.0], [1.44, 3.16, 31.76], [1.44, 1.48, 30.86], [2.88, 2.34, 28.51], [1.44, 3.2, 27.22], [1.44, 1.5, 25.9], [0.0, 2.36, 23.67], [1.44, 3.18, 22.39], [1.44, 1.59, 20.94], [0.0, 2.34, 18.37]], "largest_force_eV_per_A": 0.023}, "run_times": ["structure search with the learned potential PET-MAD and D3 (34 atoms): 81 s on 16 vCPUs (AMD EPYC).", "r²SCAN+rVV10 relaxation of a slab in our DFT code, 3 runs (16 to 34 atoms): 18 to 63 s each on 16 vCPUs (AMD EPYC).", "r²SCAN+rVV10 single point of a slab in our DFT code, 3 runs (16 to 34 atoms): 10 to 65 s each on 16 vCPUs (AMD EPYC)."]}